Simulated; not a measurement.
{"formula": "La3Pd4Ag2", "space_group": "C2/m", "property": "electric field gradients and quadrupole couplings", "method": {"name": "r²SCAN", "program": "our DFT code", "known_error": "In our tests on 74 crystals, 83 quadrupole couplings of various elements lay typically 10% from the measured ones, and within 25% four times in five, though small ones can be far off."}, "notes": ["The gradients are for atoms at rest. Vzz is the tensor's principal value of largest size. A coupling is the size of eQVzz/h, for the isotope's tabulated quadrupole moment Q (Stone, IAEA, INDC(NDS)-0833, 2021). A site's number counts its element's sites in the structure's order."], "caution": "Some of these results are doubtful; see the notes after them.", "values": {"sites": {"La1": {"Vzz_1e21_V_per_m2": -9.02, "asymmetry": 0.91, "Vzz_axis": "towards a neighbouring Pd", "isotope": "139La", "quadrupole_coupling_size_MHz": 44.9, "highest_NQR_line_MHz": 8.78}, "La2": {"Vzz_1e21_V_per_m2": -5.83, "asymmetry": 0.99, "isotope": "139La", "quadrupole_coupling_size_MHz": 29.0, "highest_NQR_line_MHz": 5.57}, "Pd1": {"Vzz_1e21_V_per_m2": 13.6, "asymmetry": 0.39, "isotope": "105Pd", "quadrupole_coupling_size_MHz": 217, "highest_NQR_line_MHz": 63.5}, "Pd2": {"Vzz_1e21_V_per_m2": 11.8, "asymmetry": 0.33, "isotope": "105Pd", "quadrupole_coupling_size_MHz": 189, "highest_NQR_line_MHz": 55.5}, "Ag": {"Vzz_1e21_V_per_m2": 12.0, "asymmetry": 0.48}}}, "structure": {"cell": {"a": 10.017, "b": 4.66, "c": 8.82, "beta": 96.06}, "sites": [["La", "2a", 0, 0, 0], ["La", "4i", 0.3781, 0, 0.6204], ["Pd", "4i", 0.083, 0, 0.6347], ["Pd", "4i", 0.2851, 0, 0.9142], ["Ag", "4i", 0.3115, 0, 0.2281]], "relaxed_in": "r²SCAN", "starting_structure": "a calculated one from the Alexandria database"}, "ground_state": {"method": "r²SCAN", "program": "our DFT code", "energy_above_hull_meV_per_atom": 71, "magnetic_order": "none"}, "notes_on_the_results": {"notes": ["The gradient at Pd1 and Pd2 is what is left of large parts that cancel. In our repeats of gradients over 0.3 × 10²¹ V/m² that passed our other checks, our DFT code's and VASP's sizes differed by over a quarter at 3 of 36 sites of Pd and 12 of 55 of Pt.", "At Pd1, Pd2 and Ag, a coarser mesh of k-points may change the gradient by up to a quarter, or by 0.04 × 10²¹ V/m² where it is small.", "Where the asymmetry is near 1, Vzz's sign and axis say little."]}, "run_times": {"this_property": ["Our DFT code, r²SCAN single point with electric field gradients, 2 runs (9 atoms): 39 s (980 k-points) and 1.7 min (2,160 k-points) on 16 vCPUs (Intel Xeon)."]}}